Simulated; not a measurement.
{"material": "an amorphous solid of 25.0% Ag, 25.0% Sb, 50.0% Te by atoms", "nominal_atomic_percent": {"Ag": 25.0, "Sb": 25.0, "Te": 50.0}, "how_its_cells_were_made": "The learned potential PET-MAD-S 1.6 cooled 6 melts of about 100 atoms (starting temperature 1000 to 1200 K) at 7.8 to 9.1 K/ps, under 1 GPa and with its pressure corrected to DFT's, to 45% of their starting temperature, and then to 300 K in a few ps. VASP, in r²SCAN+rVV10 without spin, then relaxed each glass's atoms and volume at 0 K. The melts were cooled under a load, which was chosen to bring six trial glasses near their measured densities. So fast a quench leaves more disorder than a real glass has, and the composition may really crystallise or unmix.", "cell": "Number 4 of 6. One cell's values scatter about the glass's.", "atoms_in_the_cell": {"Ag": 25, "Sb": 25, "Te": 50}, "structure": {"method": "A learned potential's quench, last relaxed in r²SCAN+rVV10 by our DFT code.", "cubic_cell_side_angstrom": 14.425, "positions_angstrom": {"Ag": [[8.66, 6.61, 2.5], [8.81, 2.5, 12.44], [12.02, 8.19, 14.1], [0.35, 9.17, 4.95], [6.96, 6.11, 7.19], [5.88, 5.74, 4.62], [11.08, 5.35, 14.07], [6.3, 8.45, 3.43], [2.02, 8.77, 1.13], [11.24, 8.08, 2.43], [9.22, 9.97, 2.44], [0.57, 2.13, 9.56], [2.55, 6.45, 13.96], [7.16, 3.67, 3.06], [3.69, 10.2, 12.06], [7.05, 0.13, 11.99], [7.99, 2.32, 9.75], [0.22, 0.81, 2.89], [5.26, 2.86, 5.01], [13.04, 5.2, 11.76], [9.13, 3.5, 7.39], [9.4, 10.78, 11.71], [0.59, 12.27, 5.77], [7.09, 10.18, 9.74], [9.26, 13.41, 10.3]], "Sb": [[12.32, 14.09, 5.5], [6.33, 13.56, 9.45], [0.06, 5.33, 3.0], [14.14, 6.47, 9.2], [0.94, 2.39, 13.38], [4.59, 1.48, 9.29], [6.8, 0.57, 0.97], [4.03, 9.61, 6.79], [11.81, 11.02, 2.66], [6.02, 9.26, 0.35], [13.71, 4.32, 0.33], [6.61, 13.75, 6.55], [11.85, 5.64, 5.7], [10.82, 2.36, 3.01], [1.2, 12.17, 9.79], [8.37, 11.54, 5.97], [12.65, 13.71, 12.44], [3.89, 5.31, 8.74], [3.14, 1.26, 6.78], [0.1, 10.82, 14.34], [8.49, 12.6, 0.88], [4.66, 3.01, 14.04], [7.65, 6.14, 12.26], [9.84, 7.92, 8.6], [3.66, 12.25, 3.22]], "Te": [[6.89, 9.08, 6.19], [11.06, 5.23, 8.42], [12.67, 1.73, 1.0], [3.96, 12.66, 6.21], [8.62, 2.7, 0.87], [6.32, 3.7, 11.55], [0.92, 9.89, 11.73], [3.63, 10.9, 0.39], [4.6, 11.36, 9.76], [2.9, 3.51, 3.82], [10.82, 8.42, 11.19], [8.64, 5.13, 5.15], [0.75, 0.02, 7.71], [9.72, 0.54, 6.38], [13.28, 2.25, 4.97], [9.45, 11.19, 8.68], [2.77, 6.08, 2.31], [4.78, 7.67, 12.75], [9.68, 14.35, 12.86], [2.34, 7.35, 9.94], [2.51, 0.39, 11.03], [12.17, 10.37, 5.49], [3.24, 9.5, 3.99], [10.38, 1.26, 8.99], [0.73, 12.52, 3.08], [6.03, 6.06, 1.88], [0.09, 6.6, 6.23], [2.77, 4.23, 12.28], [6.89, 11.33, 2.99], [12.81, 12.64, 9.79], [11.09, 5.2, 2.37], [10.44, 8.18, 5.22], [12.85, 9.05, 9.22], [1.77, 3.72, 7.72], [7.08, 7.35, 9.68], [0.95, 10.26, 7.61], [13.18, 2.37, 11.49], [7.09, 11.41, 13.07], [14.35, 7.22, 13.05], [6.65, 0.81, 3.76], [6.34, 3.24, 7.5], [14.02, 8.05, 2.43], [10.73, 13.63, 3.12], [2.76, 1.69, 1.76], [4.53, 0.28, 13.13], [3.84, 6.6, 6.19], [9.3, 8.16, 0.22], [11.72, 11.14, 13.71], [10.16, 4.76, 11.61], [0.92, 13.39, 13.62]]}}, "density": {"method": "The volume that VASP's r²SCAN+rVV10 gave after the learned potential's quench.", "known_error": "It was about 4% under the measured density in 32 chalcogenide glasses and films.", "g_per_cm3": 6.71}, "thermal_conductivity": {"method": "Calculated by the harmonic theory of Allen and Feldman, in r²SCAN+rVV10 without spin, by our plane-wave PAW DFT code. That relaxed the cell's atoms again at its volume, to 0.003 eV/Å, and found its force constants by perturbation theory, at 420 eV and Γ. They were interpolated to 4×4×4 wavevectors. The long-ranged forces of the Born charges are left out in this cell, where the filled and empty levels at that k-point, which may be a defect's, lie within 0.5 eV, and the levels there are smeared by 0.05 eV. A mode's diffusivity sums its couplings to the others by the heat flux, and we gave that sum's delta function a Gaussian's standard deviation of 0.28 meV, which is four spacings of the lower half of the modes. The modes have Bose–Einstein statistics, and the structure is frozen at every temperature. Anharmonicity, the long free paths of sound waves, any electrons' heat and a film's interfaces are left out.", "known_error": "It usually reads low, and it failed its check on changes. For about 35 chalcogenide glasses and films at room temperature, it gave a median of about 0.75 of the measured value, and 0.6 to 1.15 for eight in ten. Most bulk selenides read about 0.7, as did Ge₂Sb₂Te₅, the best-measured film, while one laboratory's films and two Te-rich glasses mostly read high. It followed the changes among bulk Ge–Ga–Se glasses, but among like tellurides it did worse than assuming none. Other temperatures are unchecked, and many such glasses soften or crystallise below 600 K.", "at_300_k_w_per_m_k": 0.186, "along_x_y_and_z_at_300_k_w_per_m_k": [0.178, 0.184, 0.197], "by_temperature_w_per_m_k": {"100 K": 0.174, "150 K": 0.181, "200 K": 0.184, "250 K": 0.186, "300 K": 0.186, "400 K": 0.187, "500 K": 0.187, "600 K": 0.188}}, "run_times": ["r²SCAN+rVV10 relaxation, perturbation theory and Allen–Feldman sums in our DFT code (100 atoms): 3,948 s on 16 vCPUs (AMD EPYC)."]}